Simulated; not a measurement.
{"stack_from_the_bottom_up": "Ir(111) | 4 atomic planes of TiC(001) | Ir(111)", "subject": "The electrical resistance and the adhesion of a thin crystalline layer between two conductors, as at the floor of a via in a chip's wiring.", "series": ["Conductors on both sides of 4 atomic planes of TiC(001) (what changes is the conductor, and with it the match of the lattices)", "Liners between two crystals of Ir(111) (what changes is the liner, which is one sheet, a film of about 1 nm, or a few such films)"], "method": {"structure": "Plane-wave PAW r²SCAN in our DFT code, at 0 K, with a smooth cutoff centred on 570 eV and no spin–orbit coupling. The slab has 240 atoms and 103 Å², with vacuum beyond it and a dipole correction. Its crystals share one plane lattice, at which each bulk was relaxed along the normal. Each lead's outer planes keep that bulk's spacing, and the upper ones move as one block. The rest was relaxed with 8 k-points in the plane and 0.2 eV of Gaussian smearing, without spin.", "search": "The learned potentials PET-MAD-XS and PET-MAD proposed forms, in 1,035 relaxations and short anneals. Those varied each crystal's translation and twin, and the number of each lead's atoms at its face (by whole formula units), which come from or go to its bulk. The first, independent searches ended 0.01 and 0.15 J/m² over PET-MAD's lowest, and others went on from their forms, so a lower one may well exist. r²SCAN relaxed 8 forms, and the lowest that kept both leads' crystals whole is given. The faces, their terminations and orientation, and the repeat were chosen, and not searched. The interfaces were kept sharp, so mixing and reaction weren't tried.", "resistance": "Landauer transmission at zero bias between two semi-infinite perfect crystals, from plane-wave PAW DFT in our DFT code, in r²SCAN, PBEsol and LAK (the meta-GGA of Lebeda, Aschebrock and Kümmel), all on one structure. The junction's potential comes from a slab of 400 atoms, with about 15 Å or more of each crystal, k-points that span 38 Å or more, a Gaussian smearing of 0.1 eV and no search for lower electronic states. Each crystal's potential comes from a bulk run of its own. The plane waves fade out smoothly around 570 eV in r²SCAN, 390 eV in PBEsol and 570 eV in LAK. The conductance per area, G, is averaged over the electrons' energies at 300 K, with the atoms at rest, and is summed over 52 inequivalent k-points in r²SCAN, on a fixed mesh of 10×10. With G₁ and G₂ the perfect crystals' ballistic conductances, the specific resistance is 1/G − (1/G₁ + 1/G₂)/2, a formula that takes the arriving electrons' directions to be randomised. 1 fΩ m² is 10⁻¹⁵ Ω m².", "adhesion": "The work of adhesion parts two materials. A bare lead is left with a perfect, pure face, for which any atoms come from or go to its bulk, and a film stays on its other side. The stack has the same layers from both ends, so only its upper side was parted. Each half keeps the stack's plane lattice, and was shaken and relaxed by r²SCAN, with no search for reconstructions. The energies are single points with 18 k-points and 0.15 eV of smearing, extrapolated to none, each with a search for lower electronic states, which tries other magnetic orders in r²SCAN only. PBEsol and RPBE use r²SCAN's structures, scaled evenly to their own mean volume of the two leads."}, "checks_and_errors": {"resistance": "This method missed its lab check. On sharp joins of 27 pairs of elemental metals, the main method differed from the resistances measured in cold, mostly sputtered multilayers by a factor of 1.8 on average, with 16 too high, and several off by over threefold. A magnet counted by a quarter of the sum of its two spins' resistances. Without the 4 pairs that mix most in those samples the mean factor was 1.6. Where two pairs' measurements differ by over 75%, it ordered them rightly 83% of the time. Through a layer of h-BN it was many orders of magnitude under the one measurement, whose transferred sheet may not have been in clean contact. We found no usable measurement for a conducting liner, a residue or a compound's join. As a second code, SIESTA with TBtrans repeated 88 of our smaller junctions in PBEsol, on the same structures and by the same formula. Of those, 53 had a liner or residue, and 81 were drawn at random. It gave no result on 2 more. It hadn't finished 2 more. Our DFT code's whole resistance differed from SIESTA's by a median 1.9%, and by at most 17%.", "adhesion": "Works of adhesion missed our lab check, on 12 similar pairs, nearly all with Cu. Clean cells at 0 K differed from the measurements, most of which were made hot, by 99% of their size on average (10 too high).", "our_tests_of_these_stacks": "In 12 stacks, longer leads with refined k-points moved the resistance by under 4%, but by 9% through graphene. In eight, denser k-points moved the work by under 1%. Relaxing 4 Å more of each lead moved the work by up to 3%, and the resistance by up to 4% in six joins and by 5, 9 and 21% through three crystalline films. In 11 such stacks drawn at random, a search of twice the effort from another seed found a form over 0.01 J/m² lower once, by 0.08 J/m². The match matters more: Mo(001) | TiN(001) | Mo(001) had about three times the resistance and twice the adhesion with Mo[100] along TiN[110], atom for atom, as with their cube axes aligned, at 8:9 cells.", "limits": "The film has no vacancies or grain boundaries, and its atoms are at rest, so it lacks a real film's own resistivity, and its resistance needn't rise with its thickness. A real liner is often amorphous, off its formula or oxidised. A small repeat has no widely spaced misfit dislocations, and fixes the crystals' orientation and strain."}, "layers_in_r²SCAN": {"lower Ir": {"crystal": "fcc", "surface_cells": 16, "principal_strains_in_the_plane_percent": [0.6, -0.4], "strain_along_the_normal_percent": 0.0}, "TiC": {"crystal": "rock salt", "surface_cells": 11, "principal_strains_in_the_plane_percent": [0.9, -1.3], "height_from_its_lowest_atom_to_its_highest_A": 7.16, "mean_and_largest_distance_of_an_atom_from_its_crystal's_site_A": [0.07, 0.34], "least_angle_between_its_closest_rows_of_metal_atoms_and_those_of_the_crystal_below_deg": 4}, "upper Ir": {"crystal": "fcc", "surface_cells": 16, "principal_strains_in_the_plane_percent": [0.6, -0.4], "strain_along_the_normal_percent": 0.0, "least_angle_between_its_closest_rows_of_metal_atoms_and_those_of_the_crystal_below_deg": 4, "orientation": "the lower lead's, turned by 180° about the normal"}, "atoms_added_to_the_lower_and_the_upper_lead's_perfect_face": [-4, -4]}, "resistance": {"by_method": {"r²SCAN": {"specific_resistance_fOhm_m2": 2.84, "conductance_per_fOhm_m2": 0.297, "perfect_crystal's_ballistic_conductance_per_fOhm_m2": 1.88, "percent_of_channels_reflected": 84.2, "change_in_the_resistance_on_every_other_k_point_percent": 0.2}, "PBEsol": {"specific_resistance_fOhm_m2": 2.76, "conductance_per_fOhm_m2": 0.3048, "perfect_crystal's_ballistic_conductance_per_fOhm_m2": 1.91, "percent_of_channels_reflected": 84.0, "change_in_the_resistance_on_every_other_k_point_percent": -0.3}, "LAK": {"specific_resistance_fOhm_m2": 2.87, "conductance_per_fOhm_m2": 0.293, "perfect_crystal's_ballistic_conductance_per_fOhm_m2": 1.85, "percent_of_channels_reflected": 84.2, "change_in_the_resistance_on_every_other_k_point_percent": 0.5}, "PBEsol+SOC": {"no_result": "It ran out of memory."}}, "range_across_methods_as_percent_of_their_mean": 4.1, "what_it_adds_to_a_via_of_10_by_10_nm_in_r²SCAN_ohm": 28.4}, "adhesion": {"TiC | upper Ir": {"work_of_adhesion_J_m2": {"r²SCAN": 2.98, "PBEsol": 3.23, "RPBE": 2.38}, "work_functions_of_the_parted_faces_in_r²SCAN_eV": {"lower half": 4.54, "upper half": 5.56}}}, "other_low_forms": [{"r²SCAN_energy_over_the_given_form_J_m2": 0.009, "r²SCAN_specific_resistance_fOhm_m2": 2.8}], "with_copper_for_comparison": {"Cu(111) | 4 atomic planes of TiC(001) | Cu(111)": {"specific_resistance_fOhm_m2": {"r²SCAN": 8.37, "PBEsol": 7.67, "LAK": 8.62}, "work_of_adhesion_J_m2": {"r²SCAN": 1.99, "PBEsol": 2.17, "RPBE": 1.5}}}, "bonds_and_charges_in_r²SCAN": {"lower Ir | TiC": {"spacing_of_the_two_first_layers_A": 1.99, "their_ranges_of_heights_A": [0.19, 0.48], "pairs_of_the_two_materials": {"Ir-C": {"shortest_A": 1.98, "within_2.6_A": {"per_nm2": 12.7, "mean_A": 2.05}}, "Ir-Ti": {"shortest_A": 2.48, "within_3.43_A": {"per_nm2": 40.9, "mean_A": 2.92}}}, "atoms_at_the_interface": {"lower Ir": {"Ir": {"atoms": 12, "mean_bader_charge_e": -0.09}}, "TiC": {"Ti": {"atoms": 11, "mean_bader_charge_e": 1.73}, "C": {"atoms": 11, "mean_bader_charge_e": -1.54}}}}, "TiC | upper Ir": {"spacing_of_the_two_first_layers_A": 1.99, "their_ranges_of_heights_A": [0.48, 0.19], "pairs_of_the_two_materials": {"C-Ir": {"shortest_A": 1.98, "within_2.6_A": {"per_nm2": 12.7, "mean_A": 2.05}}, "Ti-Ir": {"shortest_A": 2.48, "within_3.43_A": {"per_nm2": 40.9, "mean_A": 2.92}}}, "atoms_at_the_interface": {"TiC": {"Ti": {"atoms": 11, "mean_bader_charge_e": 1.73}, "C": {"atoms": 11, "mean_bader_charge_e": -1.54}}, "upper Ir": {"Ir": {"atoms": 12, "mean_bader_charge_e": -0.09}}}}, "the leads' deeper relaxed planes": {"lower Ir": {"Ir": {"atoms": 32, "mean_bader_charge_e": -0.02}}, "upper Ir": {"Ir": {"atoms": 32, "mean_bader_charge_e": -0.02}}}, "net_bader_charge_e_per_nm2": {"lower Ir": -1.6, "TiC": 3.2, "upper Ir": -1.6}}, "structure": {"about": "The relaxed slab. Its first 32 atoms and its next 32 are perfect crystal, which the lower and the upper lead continue.", "cell_A": [[9.7608, 0.0, 0.0], [2.9785, 10.5139, 0.0], [0.0, 0.0, 42.0]], "atoms_A": [["Ir", 3.098, 0.124, 8.719], ["Ir", 5.724, 0.781, 8.719], ["Ir", 8.35, 1.438, 8.719], ["Ir", 1.216, 2.095, 8.719], ["Ir", 3.842, 2.752, 8.719], ["Ir", 6.469, 3.409, 8.719], ["Ir", 9.095, 4.067, 8.719], ["Ir", 1.961, 4.724, 8.719], ["Ir", 4.587, 5.381, 8.719], ["Ir", 7.213, 6.038, 8.719], ["Ir", 9.84, 6.695, 8.719], ["Ir", 2.705, 7.352, 8.719], ["Ir", 5.332, 8.009, 8.719], ["Ir", 7.958, 8.666, 8.719], ["Ir", 10.584, 9.324, 8.719], ["Ir", 3.45, 9.981, 8.719], ["Ir", 4.219, 1.223, 6.5], ["Ir", 6.846, 1.88, 6.5], ["Ir", 9.472, 2.537, 6.5], ["Ir", 2.338, 3.194, 6.5], ["Ir", 4.964, 3.851, 6.5], ["Ir", 7.59, 4.508, 6.5], ["Ir", 10.217, 5.165, 6.5], ["Ir", 3.082, 5.823, 6.5], ["Ir", 5.709, 6.48, 6.5], ["Ir", 8.335, 7.137, 6.5], ["Ir", 10.961, 7.794, 6.5], ["Ir", 3.827, 8.451, 6.5], ["Ir", 6.453, 9.108, 6.5], ["Ir", 9.08, 9.765, 6.5], ["Ir", 11.706, 10.422, 6.5], ["Ir", 1.593, 0.566, 6.5], ["Ir", 8.99, 6.816, 32.372], ["Ir", 6.364, 6.158, 32.372], ["Ir", 3.737, 5.501, 32.372], ["Ir", 10.872, 4.844, 32.372], ["Ir", 8.245, 4.187, 32.372], ["Ir", 5.619, 3.53, 32.372], ["Ir", 2.993, 2.873, 32.372], ["Ir", 10.127, 2.216, 32.372], ["Ir", 7.501, 1.559, 32.372], ["Ir", 4.874, 0.902, 32.372], ["Ir", 2.248, 0.244, 32.372], ["Ir", 12.361, 10.101, 32.372], ["Ir", 9.735, 9.444, 32.372], ["Ir", 7.108, 8.787, 32.372], ["Ir", 4.482, 8.13, 32.372], ["Ir", 11.616, 7.473, 32.372], ["Ir", 10.112, 7.914, 34.591], ["Ir", 7.485, 7.257, 34.591], ["Ir", 4.859, 6.6, 34.591], ["Ir", 2.233, 5.943, 34.591], ["Ir", 9.367, 5.286, 34.591], ["Ir", 6.741, 4.629, 34.591], ["Ir", 4.114, 3.972, 34.591], ["Ir", 1.488, 3.315, 34.591], ["Ir", 8.622, 2.658, 34.591], ["Ir", 5.996, 2.0, 34.591], ["Ir", 3.37, 1.343, 34.591], ["Ir", 0.743, 0.686, 34.591], ["Ir", 7.878, 0.029, 34.591], ["Ir", 8.23, 9.886, 34.591], ["Ir", 5.604, 9.229, 34.591], ["Ir", 2.977, 8.572, 34.591], ["Ti", 3.193, 1.028, 17.397], ["Ti", 0.282, 0.112, 17.381], ["Ti", 10.096, 9.724, 17.358], ["Ti", 7.17, 8.74, 17.366], ["Ti", 4.244, 7.751, 17.264], ["Ti", 11.034, 6.904, 17.336], ["Ti", 8.107, 5.846, 17.278], ["Ti", 5.215, 4.824, 17.457], ["Ti", 2.284, 3.838, 17.335], ["Ti", 9.082, 2.934, 17.45], ["Ti", 6.137, 1.99, 17.377], ["C", 1.267, 1.991, 17.379], ["C", 8.103, 1.082, 17.34], ["C", 5.162, 0.111, 17.35], ["C", 5.19, 9.665, 17.343], ["C", 12.05, 8.741, 17.297], ["C", 9.13, 7.786, 17.289], ["C", 6.218, 6.813, 17.29], ["C", 3.265, 5.811, 16.973], ["C", 10.092, 4.889, 16.987], ["C", 7.096, 3.906, 17.358], ["C", 4.183, 2.914, 17.377], ["Ti", 1.271, 2.016, 19.518], ["Ti", 8.099, 1.055, 19.495], ["Ti", 5.167, 0.098, 19.49], ["Ti", 5.206, 9.65, 19.47], ["Ti", 12.05, 8.705, 19.469], ["Ti", 9.107, 7.748, 19.449], ["Ti", 6.178, 6.795, 19.443], ["Ti", 3.237, 5.829, 19.493], ["Ti", 10.083, 4.886, 19.5], ["Ti", 7.15, 3.925, 19.49], ["Ti", 4.195, 2.958, 19.5], ["C", 9.097, 2.982, 19.504], ["C", 6.151, 2.009, 19.507], ["C", 3.214, 1.051, 19.511], ["C", 0.283, 0.099, 19.475], ["C", 10.093, 9.666, 19.455], ["C", 7.161, 8.705, 19.462], ["C", 4.223, 7.733, 19.411], ["C", 11.063, 6.781, 19.422], ["C", 8.137, 5.831, 19.417], ["C", 5.179, 4.88, 19.497], ["C", 2.255, 3.933, 19.457], ["Ti", 9.088, 2.975, 21.661], ["Ti", 6.148, 2.011, 21.606], ["Ti", 3.23, 1.064, 21.62], ["Ti", 0.297, 0.099, 21.621], ["Ti", 10.085, 9.641, 21.597], ["Ti", 7.16, 8.698, 21.585], ["Ti", 4.224, 7.746, 21.578], ["Ti", 11.053, 6.795, 21.598], ["Ti", 8.114, 5.83, 21.595], ["Ti", 5.204, 4.88, 21.629], ["Ti", 2.26, 3.927, 21.641], ["C", 7.132, 3.911, 21.677], ["C", 4.212, 2.96, 21.673], ["C", 1.289, 2.014, 21.687], ["C", 8.09, 1.061, 21.613], ["C", 5.162, 0.109, 21.659], ["C", 5.217, 9.666, 21.607], ["C", 12.039, 8.696, 21.604], ["C", 9.104, 7.738, 21.596], ["C", 6.177, 6.787, 21.605], ["C", 3.244, 5.843, 21.603], ["C", 10.072, 4.885, 21.599], ["Ti", 7.154, 3.933, 23.824], ["Ti", 4.183, 3.086, 23.764], ["Ti", 1.26, 2.029, 23.822], ["Ti", 8.126, 0.998, 23.649], ["Ti", 5.194, 0.011, 23.771], ["Ti", 5.203, 9.616, 23.662], ["Ti", 12.025, 8.675, 23.718], ["Ti", 9.083, 7.716, 23.695], ["Ti", 6.173, 6.801, 23.698], ["Ti", 3.244, 5.9, 23.721], ["Ti", 10.079, 4.921, 23.714], ["C", 5.2, 4.92, 23.789], ["C", 2.278, 3.967, 23.794], ["C", 9.129, 2.994, 23.806], ["C", 6.177, 1.993, 24.13], ["C", 3.243, 1.068, 24.101], ["C", 0.246, 0.08, 23.752], ["C", 10.072, 9.601, 23.728], ["C", 7.155, 8.677, 23.724], ["C", 4.228, 7.766, 23.738], ["C", 11.049, 6.801, 23.736], ["C", 8.1, 5.842, 23.739], ["Ir", 4.699, 1.651, 25.712], ["Ir", 2.43, 0.356, 25.872], ["Ir", 9.453, 3.339, 25.772], ["Ir", 7.332, 1.711, 25.899], ["Ir", 7.097, 8.655, 25.721], ["Ir", 12.541, 10.447, 25.733], ["Ir", 9.953, 9.445, 25.726], ["Ir", 4.366, 7.981, 25.731], ["Ir", 10.859, 6.695, 25.715], ["Ir", 5.157, 5.066, 25.763], ["Ir", 2.423, 4.246, 25.771], ["Ir", 8.035, 5.818, 25.723], ["Ir", 6.729, 4.639, 27.897], ["Ir", 4.087, 3.945, 27.913], ["Ir", 1.433, 3.271, 27.962], ["Ir", 8.571, 2.621, 28.051], ["Ir", 5.947, 2.003, 28.04], ["Ir", 3.399, 1.346, 28.031], ["Ir", 0.817, 0.67, 27.999], ["Ir", 7.918, 0.021, 27.93], ["Ir", 8.281, 9.834, 27.887], ["Ir", 5.651, 9.164, 27.909], ["Ir", 3.002, 8.567, 27.93], ["Ir", 10.142, 7.923, 27.938], ["Ir", 7.513, 7.245, 27.936], ["Ir", 4.841, 6.606, 27.951], ["Ir", 2.246, 5.937, 27.952], ["Ir", 9.385, 5.268, 27.887], ["Ir", 7.873, 5.714, 30.169], ["Ir", 5.239, 5.063, 30.176], ["Ir", 2.602, 4.406, 30.18], ["Ir", 9.742, 3.755, 30.186], ["Ir", 7.11, 3.116, 30.194], ["Ir", 4.489, 2.45, 30.193], ["Ir", 1.876, 1.794, 30.2], ["Ir", 9.016, 1.118, 30.198], ["Ir", 6.383, 0.457, 30.176], ["Ir", 6.739, 10.309, 30.17], ["Ir", 4.103, 9.659, 30.171], ["Ir", 11.236, 8.996, 30.174], ["Ir", 8.613, 8.338, 30.16], ["Ir", 5.992, 7.675, 30.174], ["Ir", 3.356, 7.03, 30.158], ["Ir", 10.495, 6.368, 30.164], ["Ir", 9.274, 4.159, 15.224], ["Ir", 6.642, 3.774, 15.371], ["Ir", 4.418, 5.528, 15.197], ["Ir", 1.782, 5.468, 15.383], ["Ir", 8.25, 1.336, 15.357], ["Ir", 4.064, 2.755, 15.377], ["Ir", 1.213, 1.967, 15.378], ["Ir", 4.97, 0.005, 15.372], ["Ir", 5.125, 9.636, 15.364], ["Ir", 9.272, 8.066, 15.315], ["Ir", 6.541, 7.149, 15.32], ["Ir", 12.017, 8.861, 15.323], ["Ir", 10.934, 7.766, 13.175], ["Ir", 8.279, 7.093, 13.127], ["Ir", 5.656, 6.441, 13.042], ["Ir", 3.033, 5.824, 13.054], ["Ir", 10.244, 5.169, 13.065], ["Ir", 7.663, 4.492, 13.095], ["Ir", 5.004, 3.842, 13.164], ["Ir", 2.39, 3.143, 13.206], ["Ir", 9.524, 2.473, 13.179], ["Ir", 6.87, 1.873, 13.16], ["Ir", 4.251, 1.232, 13.153], ["Ir", 1.621, 0.553, 13.156], ["Ir", 11.689, 10.428, 13.151], ["Ir", 9.094, 9.758, 13.138], ["Ir", 6.471, 9.088, 13.2], ["Ir", 3.817, 8.459, 13.191], ["Ir", 12.086, 8.887, 10.915], ["Ir", 9.448, 8.228, 10.91], ["Ir", 6.827, 7.576, 10.904], ["Ir", 4.195, 6.938, 10.898], ["Ir", 11.335, 6.272, 10.9], ["Ir", 8.723, 5.616, 10.893], ["Ir", 6.103, 4.939, 10.894], ["Ir", 3.47, 4.279, 10.916], ["Ir", 10.609, 3.619, 10.92], ["Ir", 7.972, 2.967, 10.922], ["Ir", 5.344, 2.305, 10.917], ["Ir", 2.721, 1.647, 10.932], ["Ir", 9.861, 0.983, 10.918], ["Ir", 7.226, 0.339, 10.936], ["Ir", 7.581, 10.19, 10.928], ["Ir", 4.959, 9.537, 10.922]]}, "run_times": ["r²SCAN relaxation of a bulk crystal, in our DFT code (1 atoms): 6 s on 8 vCPUs (AMD EPYC).", "r²SCAN relaxation of a bulk crystal, in our DFT code (2 atoms): 9 s on 16 vCPUs (Intel Xeon).", "r²SCAN relaxation of the bulk crystals on their common plane lattice, in our DFT code (1 atoms): 105 s on 16 vCPUs (AMD EPYC).", "search for the stack's forms with the learned potentials PET-MAD-XS and PET-MAD, 4 runs (240 to 241 atoms): 1,044 to 2,907 s each on 16 vCPUs (AMD EPYC, Intel Xeon).", "r²SCAN relaxation of the stack, in our DFT code, 8 runs (238 to 248 atoms): 73 to 127 s each on one H100.", "r²SCAN single point of a strained bulk crystal, in our DFT code (1 atoms): 104 s on 16 vCPUs (Intel Xeon).", "r²SCAN single point, in our DFT code, 4 runs (80 to 240 atoms): 136 to 226 s each on one H100.", "r²SCAN relaxation of one of the parted halves, in our DFT code (164 atoms): 26 s on one H100.", "PBEsol relaxation of a bulk crystal, in our DFT code (1 atoms): 5 s on 8 vCPUs (AMD EPYC).", "PBEsol single point, in our DFT code, in which at least one calculation stopped for want of memory: 718 s on 32 vCPUs (AMD EPYC 9755).", "PBEsol single point, in our DFT code, 3 runs (80 to 240 atoms): 36 to 110 s each on one H100.", "RPBE relaxation of a bulk crystal, in our DFT code (1 atoms): 5 s on 8 vCPUs (AMD EPYC).", "RPBE single point, in our DFT code, in which at least one calculation stopped for want of memory: 372 s on 32 vCPUs (AMD EPYC).", "RPBE single point, in our DFT code, 3 runs (80 to 240 atoms): 42 to 112 s each on one H100.", "r²SCAN relaxation of one of the parted halves, in our DFT code (80 atoms): 480 s on 16 vCPUs (Intel Xeon).", "r²SCAN single point, in our DFT code, in which at least one calculation stopped for want of memory: 1,017 s on 16 vCPUs (Intel Xeon).", "PBEsol single point, in our DFT code, in which at least one calculation stopped for want of memory: 428 s on 16 vCPUs (AMD EPYC).", "RPBE single point, in our DFT code, in which at least one calculation stopped for want of memory: 299 s on 16 vCPUs (Intel Xeon).", "PBEsol single point of a strained bulk crystal, in our DFT code (1 atoms): 82 s on 16 vCPUs (AMD EPYC).", "RPBE single point of a strained bulk crystal, in our DFT code (1 atoms): 66 s on 16 vCPUs (AMD EPYC 9755).", "r²SCAN transmission in our DFT code, 2 runs (400 atoms): 340 to 392 s each on one H100.", "PBEsol transmission in our DFT code (400 atoms): 253 s on one H100.", "LAK transmission in our DFT code (400 atoms): 392 s on one H100.", "transmission in our DFT code, with no result as it ran out of memory, 2 runs: 247 to 434 s each on one H100.", "PBEsol+SOC transmission in our DFT code, in which at least one calculation stopped for want of memory, 2 runs: 4 to 13 s each on 32 vCPUs (AMD EPYC, Intel Xeon)."]}